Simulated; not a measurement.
{"formula": "WCr7", "space_group": "R-3m", "property": "Bader charges", "method": {"name": "r²SCAN, with Bader's analysis of the density", "program": "our DFT code", "known_error": "In our tests on over 100 crystals, our DFT code's and VASP's mean charges of an element differed by 0.01 e in the median, and by about 0.3 e at most, in perchlorates, where our DFT code's match a calculation with all the electrons."}, "notes": ["Sites are numbered by element in the order of the structure's list, and are given only where an element's atoms differ by 0.05 e or more.", "A Bader charge is not an oxidation state: in a salt it's usually smaller, and in an alloy it also counts how the atoms share the space.", "Our own script averages the atoms' charges, and gives any maximum of the density on a bond between two like atoms of a non-metal or metalloid to those atoms.", "Electrons between the atoms, as in an electride, count as an atom's unless the density has a maximum there.", "The values leave out spin–orbit coupling.", "The remaining notes are on the crystal's structure and ground state.", "r²SCAN puts the magnetic metals Cr, Fe and Co too low in energy beside many of their compounds, so one that has been made can seem unstable, most of all where that element is among its competing phases.", "The magnetic orders were compared without spin–orbit coupling, which is strong on W, and can change which is lowest.", "r²SCAN can give a metal moments that are too large, or that the real one lacks, and can choose the wrong order."], "values": {"mean_charges_e": {"W": -0.71, "Cr": 0.1}, "charges_of_unlike_sites_e": {"Cr1": 0.04, "Cr2": 0.05, "Cr3": 0.17}, "mean_basin_volumes_Å3": {"W": 18.3, "Cr": 12.6}}, "structure": {"cell": {"a": 8.434, "c": 10.347}, "sites": [["W", "6c", 0, 0, 0.1263], ["Cr", "6c", 0, 0, 0.3766], ["Cr", "18h", 0.166, 0.834, 0.458], ["Cr", "18h", 0.166, 0.834, 0.7078]], "relaxed_in": "r²SCAN", "starting_structure": "a calculated one from the Alexandria database"}, "ground_state": {"method": "r²SCAN", "program": "our DFT code", "energy_above_hull_meV_per_atom": 76, "magnetic_order": "antiferromagnetic"}, "run_times": {"this_property": ["Our DFT code, r²SCAN single point with Bader charges (16 atoms, 500 k-points, spin-polarised): 1.9 min on 16 vCPUs (Intel Xeon)."]}}